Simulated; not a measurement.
{"formula": "W2Mo", "space_group": "P-3m1", "property": "orbital make-up of the electronic states", "method": {"name": "r²SCAN, with Löwdin's projections of the states", "program": "our DFT code", "known_error": "In our tests on 61 crystals, our DFT code and VASP agreed within 0.05 eV on a centre and 1 point on a share nine times in ten, but another choice of orbitals often changes a share by 10 to 60% of itself, and typically moves a centre by 0.1 eV, or by 0.3 for an early metal's d and 0.7 for a metal's p."}, "notes": ["Our DFT code projects the states on free atoms' orbitals, made orthogonal by Löwdin's method, and our own script averages over energy, so counts and shares are approximate.", "A shell's centre is the mean energy of the middle 80% of its filled states, over all its element's atoms, and its marks are the means around their 10% and 90% points. Its count includes its share of the bonds, so a formally empty shell has one too.", "Energies are from the Fermi level, and states are counted down to −17 eV. A shell may have gaps between its marks, so its centre is a mean and needn't be a level. Weight in a distant band can pull a mark far out, and the centre too.", "Densities of states are of both spins, and are converged to about 5%, except beside narrow peaks and in dips. Those at the Fermi level are averaged over about 0.1 eV, so beside a steep edge they take in its tail.", "The rest of the states lies in shells that aren't named, such as most elements' outer s, or in no orbital, as between the atoms. Most metals' empty p shells aren't projected on, so their neighbours' counts and shares take in part of that weight.", "These states are calculated without spin–orbit coupling, which would split W 5d."], "values": {"filled_shells": {"W 5d": {"electrons_per_atom": 4.9, "centre_eV": -3.18, "lower_mark_eV": -5.3, "upper_mark_eV": -1.3}, "Mo 4d": {"electrons_per_atom": 5.2, "centre_eV": -3.17, "lower_mark_eV": -5.4, "upper_mark_eV": -1.3}}, "states_at_the_fermi_level_per_eV_per_atom": 0.44, "mean_states_per_eV_per_atom_in_ranges_from_the_fermi_level": {"−1.5 to 0 eV": 0.46, "−0.3 to 0 eV": 0.39, "0 to 0.3 eV": 0.55, "0 to 1.5 eV": 0.77}, "shares_at_the_fermi_level_percent": {"W 5d": 55, "Mo 4d": 30, "the rest": 14}, "states_at_the_fermi_level_per_eV_per_atom_of_its_element": {"W 5d": 0.36, "Mo 4d": 0.4}}, "structure": {"cell": {"a": 4.473, "c": 2.74}, "sites": [["W", "2d", "1/3", "2/3", 0.3311], ["Mo", "1a", 0, 0, 0]], "relaxed_in": "r²SCAN", "starting_structure": "a calculated one from the Alexandria database"}, "ground_state": {"method": "r²SCAN", "program": "our DFT code", "energy_above_hull_meV_per_atom": 6, "magnetic_order": "none"}, "notes_on_the_results": {"notes": ["Within 1.5 eV of the Fermi level the density of states, per eV and atom and averaged over about 0.1 eV, is highest (1.07) at the upper end of that range. Within 1.5 eV of the Fermi level it is lowest (0.37) at −0.35 eV."]}, "run_times": {"this_property": ["Our DFT code, r²SCAN single point with density of states (3 atoms, 1,053 k-points, 6,936-point k-mesh for the density of states): 17 s on 4 vCPUs (AMD EPYC)."]}}